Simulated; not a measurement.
{"formula": "BaSnRuO6", "space_group": "P-31c", "property": "magnetic ordering temperature, exchange couplings and magnons", "method": {"name": "r²SCAN linear response, with a classical Monte Carlo", "program": "The DFT code and UppASD 6.0.2", "known_error": "On insulators it came within a fifth of the measured ordering temperature for 10 of 16 in our first test, but within a quarter for only 3 of 11 in a second, where it gave 0.5 to 5 times the measured one."}, "notes": ["These values belong to the calculated collinear order, which may well not be the real one, and another order would have others.", "The spins are turned slightly, with all the electrons free to relax, and the energy is mapped on E = −Σ J e·e over pairs of unit vectors, so a positive J favours parallel spins.", "The response is on a k-mesh of 72 points, with 372 empty bands and a smearing of 0.05 eV.", "The model leaves out anisotropy, which can hold a collinear order against a small gain.", "The Curie–Weiss temperature is much rougher than an ordering temperature, and can have the wrong sign where couplings compete.", "A coupling's neighbours are the number of such pairs that an atom of its first site has, on average.", "With the same couplings, quantum spins S would have mean-field and Curie–Weiss temperatures (S + 1)/S times as large as these classical ones.", "The values leave out spin–orbit coupling.", "The remaining notes are on the crystal's structure and ground state.", "The magnetic orders were compared without spin–orbit coupling, which is strong on Ru, and can change which is lowest.", "r²SCAN can choose the wrong magnetic order, or give one to a crystal that really has none."], "caution": "Some of these results are doubtful; see the notes after them.", "structure": {"cell": {"a": 5.354, "c": 11.311}, "sites": [["Ba", "2b", 0, 0, 0], ["Sn", "2c", "1/3", "2/3", 0.25], ["Ru", "2d", "2/3", "1/3", 0.25], ["O", "12i", 0.0203, 0.4035, 0.6513]], "relaxed_in": "r²SCAN", "starting_structure": "a calculated one from the Alexandria database"}, "values": {"neel_temperature_K": null, "mean_field_temperature_K": null, "curie_weiss_temperature_K": -65, "model_keeps_the_order": false, "magnon_bandwidth_meV": null, "mean_spins_with_what_they_induce_μB": {"Ru": 1.92}, "chief_couplings": [{"pair": "Ru–Ru", "distance_Å": 5.35, "neighbours": 6, "spins": "67% opposed", "J_meV": -2.79}, {"pair": "Ru–Ru", "distance_Å": 6.45, "neighbours": 2, "spins": "parallel", "J_meV": 0.07}, {"pair": "Ru–Ru", "distance_Å": 6.45, "neighbours": 2, "spins": "opposed", "J_meV": -0.06}, {"pair": "Ru–Ru", "distance_Å": 6.45, "neighbours": 2, "spins": "parallel", "J_meV": 0.02}, {"pair": "Ru–Ru", "distance_Å": 8.38, "neighbours": 2, "spins": "opposed", "J_meV": -0.31}, {"pair": "Ru–Ru", "distance_Å": 8.38, "neighbours": 4, "spins": "opposed", "J_meV": 0.14}]}, "ground_state": {"method": "r²SCAN", "program": "dft", "energy_above_hull_meV_per_atom": 86, "magnetic_order": "antiferromagnetic"}, "notes_on_the_results": {"notes": ["In this calculation it is an insulator, with a gap of 0.44 eV. That is judged on a k-mesh, between whose points so narrow a gap may close. The moment on O (0.13 μB) counts as induced, and not as a spin.", "All of one atom's couplings add up to: Ru +7.21 meV. In such a sum each counts as positive where it favours this order. The model fades them out between 7 and 14 Å, and each sum is of the faded ones, though the chief couplings are given whole. Pairs that the crystal's symmetry relates have different couplings in this order, which no Heisenberg model on a rigid lattice would give. One cause may be that the order strains the cell, so that the pairs' lengths differ from those listed by up to 0.17 Å. The couplings are therefore averaged, and then add up to: Ru +5.67 meV. In the model, parallel spins lie 11 meV per spin above this order, with the structure held.", "Cooled in UppASD, the model ends in a spiral or canted state, 1.3 meV per spin below this order. That gain is 32.2% of the cooled state's energy. In that state the Ru–Ru pairs at 5.35 Å that are parallel in this order have a mean cosine of −0.50, and the Ru–Ru pairs at 5.35 Å that are opposed in this order have a mean cosine of −0.50. That is for the averaged couplings. With those that were calculated, a small turn lowers this order's energy markedly, so a canted state or another order may lie lower.", "In a classical Monte Carlo (UppASD) the cooled state orders at 10 K, against 32 K in mean field. Since that state isn't the collinear order that was calculated, neither of its temperatures is given as a value. Couplings from small turns may not hold so far from the calculated order, so they suggest only that turning some spins would lower it. In one direction its order has next to no stiffness, since its layers or chains are hardly coupled or since couplings cancel, and a lone layer or chain of such spins never quite orders. So the Monte Carlo's figure is only an estimate: the temperature at which the order spreads across the finite sample that was simulated, or across one of its layers. Whether and where the real crystal orders would depend on its anisotropy and on quantum fluctuations, which are left out.", "In our tests this response put near neighbours' couplings up to about 4 meV too far in favour of the order that it started from. With couplings as weak as these, that can decide whether the order is stable, and raise its temperature and its magnons' energies and speeds.", "The remaining notes are on the crystal's structure and ground state.", "In its magnetic order, a distortion strains the crystal by up to 2.4% and shifts atoms by up to 0.06 Å, which is averaged out in the structure that is given.", "Without a U, the gap in r²SCAN of a compound with moments on an open d shell can be several times too narrow."]}, "run_times": {"this_property": ["r²SCAN single point (36 atoms, 36 k-points, spin-polarised, light settings): 19 s on 16 vCPUs (AMD EPYC).", "r²SCAN single point with exchange couplings (36 atoms, 72 k-points, spin-polarised): 15 min on 32 vCPUs (AMD EPYC).", "UppASD, classical Heisenberg Monte Carlo temperature scan with the model's ground state (4 spins and 156 couplings per cell, supercells of some thousands of spins): 72 s on 16 vCPUs (AMD EPYC).", "Together these used 8.6 vCPU-hours."]}}